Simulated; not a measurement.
{"formula": "CsErSiS4", "space_group": "P2_12_12_1", "property": "surface energy and band edges", "of": {"face": "(0 0 1)", "termination": "Cs, with S at 1.13 Å beneath it as cut"}, "method": {"name": "r²SCAN+rVV10 on a slab, with HSE06 for the band edges that are marked so", "program": "our DFT code", "known_error": "In our tests on ten faces, ionisation energies were on average 0.4 eV off in HSE06 and 0.8 in r²SCAN, and up to 1.1 and 1.7 too low (MgO), and seven faces' affinities 0.3 and 0.4 eV off on average, and up to 0.9 and 1.2; the surface energy is untested."}, "notes": ["The cut breaks 19.2 Cs–S (3.56 to 4.13 Å) bonds per nm², for the two new faces together.", "The band edges leave out the 4f levels of Er, which may really lie in the gap and set the ionisation energy or the affinity.", "The slab is bare and stoichiometric. A learned potential (PET-OMat) chose its cut and starting positions, from which r²SCAN+rVV10 relaxed it, with its middle held. A reconstruction may have been missed.", "The remaining notes are on the crystal's structure and ground state.", "Er is calculated as trivalent, with its 4f electrons held in the core, so their moment and levels are left out. Its PAW file is pslibrary's, regenerated with an added f projector that was set by agreement with VASP.", "The gap in r²SCAN+rVV10 is usually too narrow, but the 4f levels that are left out, above all Pr's and Tb's, can really lie inside a wide gap, and make the real one narrower still."], "values": {"surface_energy_J_per_m2": 0.26, "ionisation_energy_eV": 3.88, "electron_affinity_eV": 0.58, "ionisation_energy_hse06_eV": 4.27, "electron_affinity_hse06_eV": 0.3, "tensile_surface_stress_averaged_over_directions_N_per_m": 0.1, "outer_atoms_move_out_from_slab_middle_A": {"Cs": -0.18}}, "structure": {"cell": {"a": 6.267, "b": 6.633, "c": 17.537}, "sites": [["Cs", "4a", 0.001, 0.0102, 0.0309], ["Er", "4a", 0.2078, 0.5186, 0.7281], ["Si", "4a", 0.2098, 0.0205, 0.3324], ["S", "4a", 0.0571, 0.5155, 0.0955], ["S", "4a", 0.0641, 0.7465, 0.8528], ["S", "4a", 0.1021, 0.2459, 0.8437], ["S", "4a", 0.1055, 0.0769, 0.2196]], "relaxed_in": "r²SCAN+rVV10", "starting_structure": "a measured one from the Crystallography Open Database", "slab": {"atoms": 56, "thickness_A": 35.1, "surface_cell": {"a": 6.27, "b": 6.63, "gamma": 90.0}}}, "ground_state": {"method": "r²SCAN+rVV10", "program": "our DFT code", "energy_above_hull_meV_per_atom": 0, "magnetic_order_without_4f_moments": "none"}, "run_times": {"this_property": ["The learned potential PET-OMat, first guess at the structure, which DFT may not use (28 atoms): 9 s on 4 vCPUs (AMD EPYC).", "The learned potential PET-OMat, screening and relaxations of candidate slabs, 4 runs: from 1.9 min (at most 128 atoms, 1 face) to 11 min (at most 128 atoms, 14 faces) on 16 vCPUs, summing to 20 min.", "Our DFT code, r²SCAN+rVV10 relaxation in a fixed cell, 7 runs (cell with vacuum): from 23 s (28 atoms, 9 k-points, 5 steps) to 70 s (84 atoms, 3 k-points, 5 steps) on 16 vCPUs (AMD EPYC), summing to 5.2 min.", "Our DFT code, r²SCAN+rVV10 single point, 12 runs: from 13 s (28 atoms, 16 k-points, cell with vacuum) to 79 s (84 atoms, 8 k-points, cell with vacuum) on 16 vCPUs (AMD EPYC), summing to 6.6 min.", "Our DFT code, r²SCAN+rVV10 single point (28 atoms, 4 k-points, cell with vacuum): 21 s on 4 vCPUs (AMD EPYC).", "Our DFT code, r²SCAN+rVV10 single point with band energies, 3 runs (cell with vacuum): from 76 s (56 atoms, 16 k-points, bands at 16 k-points) to 2.5 min (84 atoms, 8 k-points, bands at 10 k-points) on 16 vCPUs, summing to 5.9 min.", "Our DFT code, r²SCAN+rVV10 single point with band energies, 2 runs (28 atoms, bands at 1 k-point): 17 s (8 k-points) and 22 s (12 k-points) on 4 vCPUs (AMD EPYC).", "Our DFT code, HSE06 single point with band energies (28 atoms, 8 k-points, bands at 2 k-points): 2.2 min on 32 vCPUs (Intel Xeon).", "Our DFT code, HSE06 single point, 2 runs (cell with vacuum): 2.7 min (28 atoms, 4 k-points) and 12 min (56 atoms, 2 k-points) on 16 vCPUs (AMD EPYC).", "Our DFT code, HSE06 single point (56 atoms, 2 k-points, cell with vacuum): 18 min on 32 vCPUs (AMD EPYC).", "Together these used 25 vCPU-hours.", "These runs were for 4 cuts of its faces together."]}}